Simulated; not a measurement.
{"formula": "ZnIn2SnSb4", "space_group": "I-42m", "property": "Seebeck coefficient against doping and temperature", "of": {"carriers": "holes"}, "method": {"name": "Boltzmann equation at a constant relaxation time, on r²SCAN's bands with spin–orbit coupling and without rVV10", "program": "The DFT code and BoltzTraP2 26.3.1", "known_error": "In our tests on six undoped semimetals at 300 K, it had the wrong sign in four, and missed the measured coefficients by 9 to 177 μV/K. In later tests with the DFT code on ScAs and WSi₂, whose bands overlap by over 1 eV, it had the right signs, and missed their small coefficients by up to 7 μV/K. In our tests on 18 doped crystals with gaps under 1 eV in r²SCAN, it missed 76 measured coefficients by 24 μV/K in the median, and nine in ten by under 100."}, "notes": ["BoltzTraP2 interpolated the bands from 177 k-points that symmetry leaves distinct, and misses further points near the edges by about 2 meV.", "The undoped values hang on the gap, and the coefficient above all on the assumption that electrons and holes have the same relaxation time.", "Each mass is that of one parabolic band with as many holes and the same conductivity or Seebeck coefficient. Those are of the holes alone, and count the undoped crystal's own among them.", "The values without an axis are for grains of all orientations side by side.", "While one sign of carrier conducts, the coefficient depends on how the relaxation time changes with energy, and not on its length. The second set of values has scattering in proportion to the density of states, which in doped crystals missed measurements by more, nearly always falling short, and sometimes had the wrong sign.", "Doping only moves the Fermi level in the static crystal's bands, which is crude at 10²¹ per cm³. Phonon drag and polarons are left out, and whether the crystal can be so doped or so heated isn't calculated.", "The remaining notes are on the crystal's structure and ground state.", "With spin–orbit coupling a gap in r²SCAN+rVV10 is usually too narrow, so it needn't be nearer the real one than the gap without."], "caution": "Some of these results are doubtful; see the notes after them.", "values": {"net_doping_per_cm3": [1e+18, 1e+19, 1e+20, 1e+21], "seebeck_coefficient_microvolt_per_K": {"300 K": [30, 184, 69, null], "600 K": [-75, 121, 128, null], "900 K": [-80, -2, 164, null]}, "seebeck_coefficient_with_scattering_by_density_of_states_microvolt_per_K": {"300 K": [-89, -154, 32, null], "600 K": [-32, -87, -2, null], "900 K": [-25, -44, -54, null]}, "seebeck_coefficient_by_axis_microvolt_per_K": {"a": {"300 K": [24, 184, 69, null], "600 K": [-83, 115, 129, null], "900 K": [-93, -15, 163, null]}, "c": {"300 K": [44, 184, 69, null], "600 K": [-55, 135, 128, null], "900 K": [-51, 27, 167, null]}}, "conductivity_over_relaxation_time_1e18_per_ohm_m_s": {"300 K": [0.26, 0.84, 7.5, null], "600 K": [1.1, 1.2, 7.3, null], "900 K": [2.8, 2.6, 7.2, null]}, "conductivity_over_relaxation_time_by_axis_1e18_per_ohm_m_s": {"a": {"300 K": [0.27, 0.84, 7.5, null], "600 K": [1.1, 1.2, 7.3, null], "900 K": [2.9, 2.7, 7.2, null]}, "c": {"300 K": [0.25, 0.84, 7.4, null], "600 K": [1.0, 1.1, 7.2, null], "900 K": [2.5, 2.4, 7.1, null]}}, "undoped_seebeck_coefficient_microvolt_per_K": {"300 K": -84, "600 K": -98, "900 K": -89}, "undoped_seebeck_coefficient_with_scattering_by_density_of_states_microvolt_per_K": {"300 K": -45, "600 K": -24, "900 K": -23}, "undoped_seebeck_coefficient_by_axis_microvolt_per_K": {"a": {"300 K": -87, "600 K": -106, "900 K": -101}, "c": {"300 K": -78, "600 K": -80, "900 K": -60}}, "undoped_conductivity_over_relaxation_time_1e18_per_ohm_m_s": {"300 K": 0.33, "600 K": 1.2, "900 K": 2.8}, "undoped_conductivity_over_relaxation_time_by_axis_1e18_per_ohm_m_s": {"a": {"300 K": 0.34, "600 K": 1.2, "900 K": 2.9}, "c": {"300 K": 0.3, "600 K": 1.0, "900 K": 2.5}}, "undoped_carriers_of_each_sign_per_cm3": {"300 K": 4e+17, "600 K": 3.4e+18, "900 K": 1.1e+19}, "fermi_level_below_the_valence_band_top_eV": {"300 K": [-0.05, 0.02, 0.16, null], "600 K": [-0.09, -0.03, 0.14, null], "900 K": [-0.1, -0.06, 0.11, null]}, "conductivity_mass_in_electron_masses": {"300 K": [0.34, 0.34, 0.38, null], "600 K": [0.36, 0.37, 0.39, null], "900 K": [0.39, 0.39, 0.41, null]}, "seebeck_mass_in_electron_masses": {"300 K": [0.43, 0.44, 0.51, null], "600 K": [0.48, 0.49, 0.54, null], "900 K": [0.54, 0.54, 0.58, null]}, "highest_power_factor_over_relaxation_time_1e10_W_per_m_K2_s": {"300 K": 3.8, "600 K": 13, "900 K": 30}, "doping_at_that_power_factor_per_cm3": {"300 K": 4e+19, "600 K": 9e+20, "900 K": 9e+20}, "seebeck_coefficient_at_that_power_factor_microvolt_per_K": {"300 K": 104, "600 K": 52, "900 K": 76}, "with_a_coefficient_of_at_least_100_microvolt_per_K": {"highest_power_factor_over_relaxation_time_1e10_W_per_m_K2_s": {"600 K": 13, "900 K": 27}, "doping_at_that_power_factor_per_cm3": {"600 K": 2e+20, "900 K": 4e+20}, "seebeck_coefficient_at_that_power_factor_microvolt_per_K": {"600 K": 101, "900 K": 101}}, "gap_of_these_bands_eV": 0.01}, "structure": {"cell": {"a": 6.397, "c": 12.844}, "sites": [["Zn", "2a", 0, 0, 0], ["In", "4d", 0, 0.5, 0.25], ["Sn", "2b", 0, 0, 0.5], ["Sb", "8i", 0.2374, 0.2374, 0.12]], "relaxed_in": "r²SCAN+rVV10", "starting_structure": "a calculated one, made by putting other elements into a structure from the Materials Project or the Crystallography Open Database and relaxing it with the learned potential PET-OMat"}, "ground_state": {"method": "r²SCAN+rVV10", "program": "dft", "energy_above_hull_meV_per_atom": 5, "magnetic_order": "none"}, "notes_on_the_results": {"notes": ["The undoped crystal's own electrons and holes change the coefficient by 10 μV/K or more up to 10¹⁹ per cm³ at 300 K, up to 10¹⁹ at 600 K and up to 10²⁰ at 900 K, and the second set's often at heavier doping and lower temperature too. Those values, of which some even have their sign reversed, hang on the gap, and on giving electrons and holes the same relaxation time. r²SCAN usually makes a gap too narrow. HSE06 gives these bands a gap of 0.22 eV.", "The bands have a gap of 0.01 eV, against a gap of 0.12 eV without spin–orbit coupling. A narrow gap or an overlap can change much with the method, and these results with it.", "Within 0.3 eV of their top, the valence bands have maxima at Γ (one valley) and at Γ (one valley, 0.09 eV lower).", "A null Seebeck coefficient at one doping is where the Fermi level would lie over 0.5 eV beyond the gap, which wasn't calculated.", "The highest power factor is sought among the dopings of 10¹⁷ to 10²¹ per cm³ that give the coefficient the carriers' own sign, and leave the Fermi level within 0.5 eV of the gap. At 600 and 900 K it is still rising at one of those limits. At 600 and 900 K its coefficient is under 100 μV/K in size, so the carriers' own conduction of heat would leave a poor thermoelectric.", "The remaining notes are on the crystal's structure and ground state.", "In r²SCAN+rVV10, a gap as narrow as this crystal's is often half the real one, or less."]}, "run_times": {"this_property": ["r²SCAN single point, 2 runs (8 atoms): 12 s (147 k-points) and 13 s (32 k-points) on 4 vCPUs (Intel Xeon).", "r²SCAN single point with band energies (8 atoms, 5×5×5 k-mesh, bands at 61 k-points): 10 s on 16 vCPUs (Intel Xeon).", "r²SCAN single point with band energies, 2 runs (8 atoms, 5×5×5 k-mesh, bands at 3 k-points): 6 to 8 s each on 4 vCPUs (AMD EPYC 9R45).", "r²SCAN+SOC single point with band energies, 4 runs (8 atoms, 75 k-points): from 17 s (bands at 20 k-points) to 40 s (bands at 87 k-points) on 16 vCPUs (AMD EPYC), summing to 1.9 min.", "BoltzTraP2, band interpolation and Boltzmann transport (8 atoms, 12 bands, 177 irreducible k-points): 9 s on 4 vCPUs (AMD EPYC).", "BoltzTraP2, band interpolation and search for valleys (8 atoms, 12 bands, 177 irreducible k-points): 8 s on 4 vCPUs (AMD EPYC).", "Together these used 37 vCPU-minutes."]}}